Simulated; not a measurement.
{"formula": "MgO", "crystal": "MgO", "space_group": "Fm-3m", "property": "how much a point defect lowers the lattice thermal conductivity", "of": {"defect": "Pt on Mg's site", "site": "4a (0, 0, 0)", "charge": 2, "unpaired_electrons": 0, "guest's_distance_from_that_site_in_r²SCAN_Å": 0.0, "masses_amu": {"Pt": 195.1, "Mg": 24.3}, "1e20_per_cm3_as_percent_of_the_atoms": 0.092}, "series": ["Defects on Mg's site in MgO, at a charge of +2, as scatterers of heat", "Pt on Mg's site in MgO, at each charge, as a scatterer of heat", "Pt on Mg's site in different crystals, at a charge of +2, as a scatterer of heat"], "method": {"programs": "VASP 6.6.1 for the forces, phono3py 4.13 for three-phonon scattering and the Boltzmann equation, FourPhonon 1.3 for four-phonon scattering, and our own scripts for the sum over the three lowest branches, isotope scattering (by Tamura's formula), relaxations, force constants and T-matrix", "steps": ["The defect's spin and starting structure were taken from a separate search of ours in VASP, among several structures. By that search's energies in r²SCAN, set against HSE06's band edges, this is its stable charge for Fermi levels from 0 to 2.73 eV above the valence-band top, in a gap of 6.54 eV.", "It was relaxed in r²SCAN in supercells of 64 and 216 sites, and from r²SCAN's structure in HSE06 and in PBEsol in 64, each at that method's own lattice constants, in a uniform background charge. Since one k-point can distort a defect in the small supercell, r²SCAN relaxed it there with 4 symmetric ones, and the force that one alone then leaves was taken out of the other two methods' relaxations. Its distances and stretching constants are given for the large supercell in r²SCAN, and for the small one in the other two.", "In each of those, force constants were calculated for the guest and its first neighbours, and for any far-moved or spin-bearing atoms and their neighbours, by moves of ±0.02 Å, with symmetry used for equivalent atoms. In r²SCAN's small supercell that was done for the nearest 19 atoms, out to about the second neighbours, and every method takes the outer ones' part from there. HSE06 and PBEsol take the change from the small supercell to the large one from r²SCAN. Further out, to about 8 Å, the change in the force constants comes from the defect's strain and the pure crystal's third-order constants.", "Each phonon's rate of scattering is the T-matrix's, which holds to all orders for one defect in an endless crystal (after Mingo and others, 2010). It's averaged over the defect's orientations, multiplied by the concentration, and added to the phonon's other rates. A rate that is given for a frequency is a weighted mean over the phonons within about 12% of it, each scaled to it as the fourth power (or within about 20% and as the square, for the pure crystal's). So near a sharp resonance it can be far from the rate at that very frequency. Mass and bonds interfere, so their separate parts don't add up to the whole. A resonance here is a frequency at which one scattering channel's phase shift rises through an odd multiple of π/2, where that channel scatters as strongly as it can. It may be sharp or very broad, and is counted only if the shift goes on by at least 0.1π before it falls back. The shifts are found with the crystal's spectrum smoothed over about 0.2% of its highest frequency, so a resonance that needs a sharper feature of that spectrum, such as a flat band's edge, isn't counted. In 200 tests on coarser grids of frequencies and wavevectors, 96% gave the same result within 3%. In the others the lowest resonance moved by up to 60%, or was found on only one grid.", "The pure crystal was relaxed in each method, at 0 K and with no thermal expansion. HSE06's was relaxed in r²SCAN with the hybrid's change in the forces and stress added, as found in a supercell of 64 atoms.", "Its harmonic force constants come from moving each atom by ±0.02 Å, in r²SCAN in a supercell of 216 atoms. HSE06's and PBEsol's are those, plus the method's own difference from r²SCAN in 64 atoms. Each supercell has one k-point, away from Γ, and a cutoff of 420 eV. The dipoles' long-range part has VASP's Born charges in PBEsol, and the electronic permittivity in r²SCAN from our DFT code. It's multiplied by 1.01 in HSE06 and 0.92 in PBEsol, as fitted to their distant force constants.", "Its third- and fourth-order constants were fitted to the forces in small, randomly shaken supercells, in r²SCAN and in PBEsol. HSE06 has no fit of its own. It takes r²SCAN's, with the third order multiplied by 0.98, the ratio of the two methods' cubic forces in one shaken supercell.", "The conductivity is the lattice's alone, with three-phonon, four-phonon and natural isotope scattering, and is a mean over directions unless one is named. Relaxation times were summed over a mesh of 29,791 wavevectors, except in the three lowest branches, which our own script summed over 6,000 distinct ones that crowd towards Γ. There the three- and four-phonon rates are interpolated, with the three-phonon ones near Γ calculated on meshes two and four times as fine. For longer waves than were calculated, both are taken to fall as the square of the frequency. What the full solution of the Boltzmann equation adds to the relaxation times' result was taken from a mesh of 9,261 wavevectors, and the tunnelling between branches was added."], "known_error": "This method missed our pass mark against measurements at 300 K. For 11 impurities that give few free carriers, r²SCAN's added thermal resistivity is typically off by a factor of 1.6, either way, where the mark was 1.5. The worst three are off by 2.5 to 3, and the conductivity itself typically by 22%. Of 21 pairs of their samples that differ clearly, 15 are in the right order. A twelfth impurity gave no result. No oxide is in that check. It's much worse for dopants that give free carriers. For five in Si, 3C-SiC and GaN, the measured added resistivity is typically four times r²SCAN's, and can be far more, probably because the carriers' own scattering is left out. So these values aren't those of a crystal with that many free carriers. The change in the force constants is cut off beyond the nearest atoms, in every method alike. Against r²SCAN's own forces for a frozen sound wave, on ten dopants, that put the bonds' part of the scattering off by about 10% in the middle of the acoustic band, and by a typical factor of 1.5 (2.7 at worst) at the lowest frequencies tested, either way. Against published calculations of 12 defects, r²SCAN's added resistivity is within 40% for nine. For three shallow dopants it's about two to four times smaller than theirs, which we haven't explained."}, "results": {"r²SCAN": {"mean_conductivity_at_300_K_without_free_carriers_W_per_m_K": {"pure": 50.4, "1e17 per cm³": 50.3, "1e18 per cm³": 50.0, "1e19 per cm³": 47.0, "1e20 per cm³": 33.1, "1e21 per cm³": 12.2}, "defects_per_cm3_that_lower_it_by": {"a tenth": 1.6e+19, "half": 2.3e+20}, "with_1e20_defects_per_cm3": {"fall_at_300_K_percent": 34, "added_thermal_resistivity_at_300_K_m_K_per_kW": 10, "conductivity_at_300_K_with_part_of_the_scattering_W_per_m_K": {"the change of mass alone": 39.1, "the change of the bonds alone": 44.8}, "other_conductivities_W_per_m_K": {"at 200 K": {"pure": 81.8, "with_defects": 43.0}, "at 400 K": {"pure": 36.0, "with_defects": 26.4}, "at 600 K": {"pure": 22.3, "with_defects": 18.1}, "with boundaries that limit free paths to 20 nm, at 300 K": {"pure": 19.7, "with_defects": 16.0}, "with boundaries that limit free paths to 100 nm, at 300 K": {"pure": 32.9, "with_defects": 23.4}, "with boundaries that limit free paths to 1000 nm, at 300 K": {"pure": 44.2, "with_defects": 28.9}}, "below_which_half_of_the_heat_is_carried_by_relaxation_times_at_300_K": {"frequency_THz": {"pure": 6.9}, "free_path_nm": {"pure": 33}}, "mean_scattering_rates_of_phonons_at_300_K_per_ns": {"2 THz": {"by_the_defects": 5.8, "by_their_mass_alone": 12, "by_their_bonds_alone": 0.031, "in_the_pure_crystal": 55}, "3 THz": {"by_the_defects": 52, "by_their_mass_alone": 530, "by_their_bonds_alone": 0.18, "in_the_pure_crystal": 140}, "4 THz": {"by_the_defects": 310, "by_their_mass_alone": 180, "by_their_bonds_alone": 0.65, "in_the_pure_crystal": 300}, "6 THz": {"by_the_defects": 150, "by_their_mass_alone": 46, "by_their_bonds_alone": 6.1, "in_the_pure_crystal": 330}, "8 THz": {"by_the_defects": 78, "by_their_mass_alone": 27, "by_their_bonds_alone": 42, "in_the_pure_crystal": 370}, "12 THz": {"by_the_defects": 160, "by_their_mass_alone": 22, "by_their_bonds_alone": 160, "in_the_pure_crystal": 540}}}, "lowest_resonance": {"frequency_THz": 4.6}, "the_guest's_neighbours": [{"to": "6 O", "distance_Å": 2.04, "stretching_constant_eV_per_Å2": 12.7}], "Mg's_neighbours_in_the_pure_crystal": [{"to": "6 O", "distance_Å": 2.1, "stretching_constant_eV_per_Å2": 1.4}], "principal_stiffnesses_against_moving_that_atom_alone_eV_per_Å2": {"Pt": [43.9, 43.9, 43.9], "Mg in the pure crystal": [12.3, 12.3, 12.3]}}, "HSE06": {"mean_conductivity_at_300_K_without_free_carriers_W_per_m_K": {"pure": 51.2, "1e17 per cm³": 51.2, "1e18 per cm³": 50.8, "1e19 per cm³": 47.8, "1e20 per cm³": 33.4, "1e21 per cm³": 12.1}, "defects_per_cm3_that_lower_it_by": {"a tenth": 1.6e+19, "half": 2.2e+20}, "with_1e20_defects_per_cm3": {"fall_at_300_K_percent": 35, "added_thermal_resistivity_at_300_K_m_K_per_kW": 10, "conductivity_at_300_K_with_part_of_the_scattering_W_per_m_K": {"the change of mass alone": 39.4, "the change of the bonds alone": 45.0}, "other_conductivities_W_per_m_K": {"at 200 K": {"pure": 83.3, "with_defects": 43.3}, "at 400 K": {"pure": 36.7, "with_defects": 26.7}, "at 600 K": {"pure": 22.6, "with_defects": 18.3}, "with boundaries that limit free paths to 20 nm, at 300 K": {"pure": 19.8, "with_defects": 16.0}, "with boundaries that limit free paths to 100 nm, at 300 K": {"pure": 33.2, "with_defects": 23.4}, "with boundaries that limit free paths to 1000 nm, at 300 K": {"pure": 44.8, "with_defects": 29.1}}, "below_which_half_of_the_heat_is_carried_by_relaxation_times_at_300_K": {"frequency_THz": {"pure": 6.8}, "free_path_nm": {"pure": 34}}, "mean_scattering_rates_of_phonons_at_300_K_per_ns": {"2 THz": {"by_the_defects": 5.8, "by_their_mass_alone": 12, "by_their_bonds_alone": 0.023, "in_the_pure_crystal": 53}, "3 THz": {"by_the_defects": 51, "by_their_mass_alone": 550, "by_their_bonds_alone": 0.18, "in_the_pure_crystal": 130}, "4 THz": {"by_the_defects": 300, "by_their_mass_alone": 170, "by_their_bonds_alone": 0.67, "in_the_pure_crystal": 290}, "6 THz": {"by_the_defects": 160, "by_their_mass_alone": 46, "by_their_bonds_alone": 8.8, "in_the_pure_crystal": 330}, "8 THz": {"by_the_defects": 86, "by_their_mass_alone": 26, "by_their_bonds_alone": 58, "in_the_pure_crystal": 370}, "12 THz": {"by_the_defects": 170, "by_their_mass_alone": 22, "by_their_bonds_alone": 170, "in_the_pure_crystal": 540}}}, "lowest_resonance": {"frequency_THz": 4.6}, "the_guest's_neighbours": [{"to": "6 O", "distance_Å": 2.03, "stretching_constant_eV_per_Å2": 12.9}], "Mg's_neighbours_in_the_pure_crystal": [{"to": "6 O", "distance_Å": 2.1, "stretching_constant_eV_per_Å2": 1.3}], "principal_stiffnesses_against_moving_that_atom_alone_eV_per_Å2": {"Pt": [46.7, 46.7, 46.7], "Mg in the pure crystal": [12.3, 12.3, 12.3]}}, "PBEsol": {"mean_conductivity_at_300_K_without_free_carriers_W_per_m_K": {"pure": 50.5, "1e17 per cm³": 50.5, "1e18 per cm³": 50.2, "1e19 per cm³": 47.1, "1e20 per cm³": 32.8, "1e21 per cm³": 11.6}, "defects_per_cm3_that_lower_it_by": {"a tenth": 1.6e+19, "half": 2.1e+20}, "with_1e20_defects_per_cm3": {"fall_at_300_K_percent": 35, "added_thermal_resistivity_at_300_K_m_K_per_kW": 11, "conductivity_at_300_K_with_part_of_the_scattering_W_per_m_K": {"the change of mass alone": 39.2, "the change of the bonds alone": 43.8}, "other_conductivities_W_per_m_K": {"at 200 K": {"pure": 81.1, "with_defects": 42.0}, "at 400 K": {"pure": 36.2, "with_defects": 26.2}, "at 600 K": {"pure": 22.3, "with_defects": 18.0}, "with boundaries that limit free paths to 20 nm, at 300 K": {"pure": 20.0, "with_defects": 16.1}, "with boundaries that limit free paths to 100 nm, at 300 K": {"pure": 33.5, "with_defects": 23.5}, "with boundaries that limit free paths to 1000 nm, at 300 K": {"pure": 44.8, "with_defects": 28.9}}, "below_which_half_of_the_heat_is_carried_by_relaxation_times_at_300_K": {"frequency_THz": {"pure": 6.9}, "free_path_nm": {"pure": 30}}, "mean_scattering_rates_of_phonons_at_300_K_per_ns": {"2 THz": {"by_the_defects": 7.0, "by_their_mass_alone": 14, "by_their_bonds_alone": 0.048, "in_the_pure_crystal": 55}, "3 THz": {"by_the_defects": 73, "by_their_mass_alone": 600, "by_their_bonds_alone": 0.23, "in_the_pure_crystal": 150}, "4 THz": {"by_the_defects": 390, "by_their_mass_alone": 150, "by_their_bonds_alone": 0.73, "in_the_pure_crystal": 290}, "6 THz": {"by_the_defects": 130, "by_their_mass_alone": 44, "by_their_bonds_alone": 9.7, "in_the_pure_crystal": 310}, "8 THz": {"by_the_defects": 84, "by_their_mass_alone": 25, "by_their_bonds_alone": 61, "in_the_pure_crystal": 350}, "12 THz": {"by_the_defects": 180, "by_their_mass_alone": 20, "by_their_bonds_alone": 180, "in_the_pure_crystal": 550}}}, "lowest_resonance": {"frequency_THz": 4.3}, "the_guest's_neighbours": [{"to": "6 O", "distance_Å": 2.04, "stretching_constant_eV_per_Å2": 12.3}], "Mg's_neighbours_in_the_pure_crystal": [{"to": "6 O", "distance_Å": 2.1, "stretching_constant_eV_per_Å2": 1.3}], "principal_stiffnesses_against_moving_that_atom_alone_eV_per_Å2": {"Pt": [43.3, 43.3, 43.3], "Mg in the pure crystal": [11.8, 11.8, 11.8]}}}, "agreement": "At 300 K, 1e20 of these defects per cm³ lower the mean conductivity by 34% in r²SCAN, 35% in HSE06 and 35% in PBEsol. So the methods agree closely on the added resistivity, whose largest value is 1.04 times the smallest. Beside that of the Mg that it replaces, the guest's mean stiffness is 256% higher in r²SCAN, 281% higher in HSE06 and 267% higher in PBEsol. In every method the change of mass alone scatters more than that of the bonds. The lowest resonance is at 4.6 THz in r²SCAN, 4.6 THz in HSE06 and 4.3 THz in PBEsol.", "structure": {"host": {"cell_in_Å": {"r²SCAN": {"a": 4.193}, "HSE06": {"a": 4.197}, "PBEsol": {"a": 4.208}}, "sites_in_r²SCAN": [["Mg", "4a", 0.0, 0.0, 0.0], ["O", "4b", 0.5, 0.5, 0.5]], "starting_structure": "a measured one from the Crystallography Open Database"}, "the_guest's_place_in_r²SCAN_as_fractions_of_the_cell": [0.0, 0.0, 0.0], "nearby_atoms_in_r²SCAN_in_Å_from_the_guest_with_x_along_a_and_y_in_the_plane_of_a_and_b": [["Pt", 0.0, 0.0, 0.0], ["O", 0.0, 0.0, 2.04], ["O", 0.0, 2.04, 0.0], ["O", -2.04, 0.0, 0.0], ["O", 2.04, 0.0, 0.0], ["O", 0.0, -2.04, 0.0], ["O", 0.0, 0.0, -2.04], ["Mg", -2.14, -2.14, 0.0], ["Mg", -2.14, 0.0, -2.14], ["Mg", 0.0, 2.14, -2.14], ["Mg", 0.0, -2.14, 2.14], ["Mg", 2.14, -2.14, 0.0], ["Mg", 0.0, -2.14, -2.14], ["Mg", -2.14, 2.14, 0.0], ["Mg", -2.14, 0.0, 2.14], ["Mg", 2.14, 2.14, 0.0], ["Mg", 2.14, 0.0, 2.14], ["Mg", 2.14, 0.0, -2.14], ["Mg", 0.0, 2.14, 2.14]]}, "notes": {"on all the methods": ["These values are for this defect alone, spread at random, with no clusters or precipitates. The higher concentrations may be far more than the crystal can dissolve.", "A charged defect comes with free carriers or with other defects that balance its charge, and their own scattering is left out, as is any heat that carriers conduct. For a shallow dopant, the free carriers can scatter more than the dopant does.", "The charge's pull on the ions is included only within the supercell. In 16 tests in r²SCAN, carrying it on to 11 Å by Coulomb's law typically raised the added resistivity by about 10% (from −4 to +21%), so it's probably a little low here, unless other charges screen that pull. The rates at the lowest frequencies typically rose by half, and at most nearly threefold, while some others fell. In 56 more tests it moved the lowest resonance by over 10% in about a tenth, and at most by a factor of two.", "Spin–orbit coupling is left out.", "In r²SCAN, the added resistivity at 1e20 per cm³ changes by 0.73% without the finest mesh of wavevectors, by relaxation times, and by 0.99% if the second neighbours' own force constants come from the strain alone.", "The pure crystal's own force constants and scattering rates were calculated once beforehand, in 138 core-hours, which the runs below leave out.", "VASP prints its BRMIX warning once in a charged cell's first, rough run, since that starts from neutral atoms' density. That one is harmless."]}, "run_times": ["r²SCAN relaxation in VASP, 3 runs (64 to 216 atoms): 363 to 1,633 s each on 32 vCPUs (AMD EPYC, Intel Xeon).", "r²SCAN relaxation in VASP (64 atoms): 58 s on 16 vCPUs (Intel Xeon).", "r²SCAN force constants in VASP (64 atoms): 445 s on 16 vCPUs (AMD EPYC).", "the change in the force constants, and the supercell's stability, 4 runs: 2 to 3 s each on 4 vCPUs (AMD EPYC, Intel Xeon).", "r²SCAN force constants in VASP (216 atoms): 2,302 s on 32 vCPUs (AMD EPYC).", "the T-matrix, and the Boltzmann equation in phono3py, 3 runs: 299 to 425 s each on 16 vCPUs (AMD EPYC, Intel Xeon).", "the scattering's phase shifts, for any resonances, 3 runs: 57 to 98 s each on 16 vCPUs (AMD EPYC).", "HSE06 relaxation in VASP (64 atoms): 220 s on 16 vCPUs (AMD EPYC).", "HSE06 force constants in VASP (64 atoms): 779 s on 16 vCPUs (AMD EPYC).", "PBEsol relaxation in VASP (64 atoms): 56 s on 16 vCPUs (AMD EPYC).", "PBEsol force constants in VASP (64 atoms): 180 s on 16 vCPUs (AMD EPYC)."]}